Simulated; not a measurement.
{"formula": "BaCa6O(PO4)4", "space_group": "R-3m", "property": "Bader charges", "method": {"name": "r²SCAN, with Bader's analysis of the density", "program": "our DFT code", "known_error": "In our tests on over 100 crystals, our DFT code's and VASP's mean charges of an element differed by 0.01 e in the median, and by about 0.3 e at most, in perchlorates, where our DFT code's match a calculation with all the electrons."}, "notes": ["Sites are numbered by element in the order of the structure's list, and are given only where an element's atoms differ by 0.05 e or more.", "A Bader charge is not an oxidation state: in a salt it's usually smaller, and in an alloy it also counts how the atoms share the space.", "Our own script averages the atoms' charges, and gives any maximum of the density on a bond between two like atoms of a non-metal or metalloid to those atoms.", "The remaining notes are on the crystal's structure and ground state.", "A measured crystal that otherwise matches it is reported with a distortion to a lower symmetry, which the calculated one lacks.", "The gap in r²SCAN is typically 20 to 30% too narrow, by our tests."], "values": {"mean_charges_e": {"Ba": 1.71, "Ca": 1.63, "P": 3.87, "O": -1.59}, "charges_of_unlike_sites_e": {"O1": -1.51, "O2": -1.6, "O3": -1.59, "O4": -1.59, "O5": -1.59}, "mean_basin_volumes_Å3": {"Ba": 24.1, "Ca": 11.7, "P": 2.8, "O": 15.2}}, "structure": {"cell": {"a": 7.095, "c": 25.053}, "sites": [["Ba", "3a", 0, 0, 0], ["Ca", "18h", 0.1553, 0.8447, 0.4361], ["P", "6c", 0, 0, 0.1334], ["P", "6c", 0, 0, 0.317], ["O", "3b", 0, 0, 0.5], ["O", "6c", 0, 0, 0.1951], ["O", "6c", 0, 0, 0.3792], ["O", "18h", 0.1173, 0.8827, 0.7048], ["O", "18h", 0.1187, 0.8813, 0.1146]], "relaxed_in": "r²SCAN", "starting_structure": "a calculated one from the Open Quantum Materials Database"}, "ground_state": {"method": "r²SCAN", "program": "our DFT code", "energy_above_hull_meV_per_atom": 0, "magnetic_order": "none"}, "run_times": {"this_property": ["Our DFT code, r²SCAN single point with Bader charges (28 atoms, 128 k-points): 17 s on 16 vCPUs (AMD EPYC)."]}}